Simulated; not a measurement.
{"film": "HfN", "face": "HfN(100)", "precursor": "HfCp2Cl2", "co_reactants": ["NH3"], "abbreviations": {"CpH": "cyclopentadiene, C5H6", "Cp": "cyclopentadienyl, C5H5"}, "about": "A calculated cycle of thermal atomic layer deposition (ALD), in growth on one face of the film itself, so it says nothing of nucleation on another material. Its values are calculated, and use a measurement only where they say so. The precursor and the process may never have been tried, and volatility wasn't calculated. * marks an adsorbed species, (g) a gas and (s) a solid. Formulas show which atoms are joined, and no multiple bonds.", "caveat": "In rev-vdW-DF2's tests of this slab with Cl, CO and an adatom, a finer k-mesh than the energies' moved an energy of adsorption by up to 0.02 eV (1.1%), a wider cell (where the site was the same) by 0.01 eV (0.6%), and more held layers by 0.07 eV (3.0%), where the percentages are of those energies' mean size. Its low work function can bring the program's warning of density in the vacuum, but 7.5 Å more vacuum moved the energies of NH₃, NH₂ and Br by at most 0.001 eV (0.1% of their binding). Vibrations are taken on a rigid slab, so by the reduced mass the stretch of a bond to one of its N, other than H's, can be a quarter or more too low.", "series": ["Thermal ALD on HfN(100) with NH3, in which the metal's precursor changes", "Thermal ALD on HfN(100) from HfCp2Cl2, in which the co-reactant changes", "Thermal ALD from HfCp2Cl2 and NH3, in which the film or its face changes"], "conditions": "HfCp2Cl2 at 10 Pa for 2 s, then NH3 at 100 Pa for 10 s, each followed by 5 s in vacuum.", "method": {"slab": "The slab was cut from the crystal at rev-vdW-DF2's lattice (a = 4.529 Å), and is 6.9 Å thick, with its lowest 50% of atoms held and Hf and N outermost. In rev-vdW-DF2 it had the lowest surface energy of 6 endings with the film's own formula, of 6 low-index faces that aren't polar, each in its smallest cell.", "dft": "Plane-wave PAW DFT in our DFT code. Each adsorbed fragment and each step was calculated alone on a slab about 11 to 14 Å wide. Learned potentials proposed poses and paths, and rev-vdW-DF2 gave the structures and the adsorbates' harmonic vibrations. r²SCAN+rVV10, optB88-vdW and RPBE are single points on those. optB88-vdW is close kin to rev-vdW-DF2, so their agreement shows little. RPBE has no dispersion, and can leave a molecule unbound on those structures, which acts as a false barrier to its landing, so its kinetics means little for bulky precursors.", "network": "The steps were listed by rule: the loss of each ligand, the scissions of small fragments, chosen transfers of H and of ligands, and the ways to volatile products. A step outside that list may be faster. A metal complex or silane that any of our cycles doses is taken only in the pose in which it lands, even where a step makes it on the face. Some have a form that is lower by 0.2 to about 2 eV, so such a step can be far too slow. A larger ligand breaks down only by the one or two routes that a rough search with the learned potential PET-MAD found easiest, and takes H in one order. That choice matters: for one Ru precursor, adding other cycles' carbon fragments cut the growth 7 to 600 times, and the precursor's own deposition thousands of times. On a nitride the metal can also take one NH3, or a fragment of it, which may have fewer H as ligands leave. It keeps that while its other ligands leave in one assumed order. The metal and its N then join a nitride as at a kink, bare or with one adsorbed O, or in the further run with one halogen, and nitrides can grow in every run. No N bridges two adsorbed metal atoms, and the slab's own N can be bonded to, but leaves only by way of the solid. An amine or a hydrazine gives the metal N only by breaking on the face. For crowding, species with only N, H and the metal count as a co-reactant's, whichever reactant brought their N.", "rates": "Harmonic transition-state theory, on the adsorbates' own modes less a saddle's lowest, with those under 50 cm⁻¹ raised to that, and ideal gases with their full entropy. There's no tunnelling, and equivalent paths count once. Diffusion and a molecule's landing in its adsorbed state are assumed to have no barrier. An atom joins or leaves a solid, with no barrier, as a bare adatom. On a flat face a lone one usually lies well above the solid, so the last ligand may leave more easily at a real step or island. A metal atom can also do so with one of the face's O, as at a kink, and in a further run with one halogen. Either can give etching, which may or may not be real. Where DFT's layers of a compound film's own elements, or of Al or Zn, gather into islands, atoms also pass straight between those and the solids, which can speed etching as well as growth, though a step's values are a lone adatom's. Other atoms first have to leave theirs.", "simulation": "Our own mean-field rate equations, with 15 sites a nm² and nothing fitted to measurements, ran from the clean face for up to 100 cycles. Residues can go on building up for thousands, so even a growth that isn't marked as still changing may later fall, or stop. By-products never return, one with a metal, Si or B but no C or H leaves no faster than its vapour pressure in that functional allows (where it isn't also a reactant, and the calculated solids and 100 Pa of O2 can make it up; RPBE's is often many powers of ten above the others', and can give false etching), and the face keeps its structure. In a cycle, residues stay on top and block the face, and a solid that their chemical potentials favour is only noted. The precursor was also run by itself, on the steps that all its cycles on this face share, and once more with its metal's carbides, nitrides, oxides and phosphides free to grow and one atomic layer of the film within reach. Any carbon of its own can also become graphite, with no barrier, in a third such run, and in no other. In those three its own O, and its N except on a nitride, are crowded as its other fragments are. No other solid has a surface of its own, so the model can miss the growth of an oxide that ends a real window. The cycles ended sooner only where they repeated exactly, or were very slow to integrate. Any others are marked as still changing if their deposit varied by over 5% plus 0.005 atoms a nm² in the last 30, unless they swing. A swing's mean can depend on the time steps. The metal and each calculated compound of the film's two elements can grow, with no barrier to nucleation or to mixing, though a bare metal atom reaches a compound only through its pure solid, and one atomic layer of the earlier film can react in each cycle, or in the whole of a reactant's run by itself. Many windows rest on that depth. Bare foreign adatoms that are under 1e-20 a site name no solid, unless the face also holds islands of them, or bare carbon chains.", "crowding": "A fragment's binding weakens as in DFT's layers of it, or of one with the same two or more atoms other than H, and steeply beyond the densest, which a small cell can make too sharp for a large ligand. Any other, and NH3, is raised by the layer's spreading pressure times its van der Waals footprint, and if it's volatile by at most its binding. Any attraction in DFT's layers is left out, unless single atoms gather into islands. A gas with a calculated vapour pressure counts as volatile above 1e-4 Pa, a sharp switch that can itself start or stop the growth. Only this cycle's own layers lend their curves, so another cycle on this face may crowd the same fragment differently. A molecule that may lie on top of the layer takes almost no room, so one that evaporates slowly can pile up past a layer. A metal complex's saddle is raised as its reactants are, and any other by the mean of its two sides. There are no hydrogen bonds between unlike species, so NH3 and H2O are hindered too much. In 5678 of our rev-vdW-DF2 calculations of a fragment or a saddle in a layer of another, made after this rule was chosen, the mean rise was 0.52 eV, and 0.80 eV by this rule, whose mean error was 0.50 eV (77% of the rises' mean size). 40% of those layers were of O, CO, Cl or F, and 75% on pure metals. A full layer can jam, since a step's products need their whole size in it, which can give a false lack of growth. Growth can be very sensitive to those sizes: making one residue 7% smaller cut one cycle's a hundredfold, and giving fragments that differ only in H their own sizes, in place of one, moved some onsets by over 200 K, in several functionals alike. The model also assumes that H crowds only H, that bare metal atoms crowd only each other, that a co-reactant's own O, N, halogen, Si, B, Al or Zn species crowd only each other (but for O beside a halide or oxide precursor), and that all the rest crowd each other. In DFT's layers those groups do crowd each other. The assumption stands in for a real layer's defects and for reactions on top of it, so the groups' amounts can add up to more than a real face holds. One further run has a single group. Where a layer was calculated in two cells, and its lone fragment binds more strongly in the wider one than in the narrower, that gain is left out, as is any smaller repulsion."}, "checks_against_measurements": ["This model missed our pass mark against published processes (70% of each outcome right, and temperatures within 50 K, better than guessing their median and 75% in order). So did an earlier version, whose cases guided its changes. It ran at its own doses, on flat faces, and is fitted to no case, but wasn't built blind to any. Growth counted, self-limited or not, at any temperature that the paper tried, unless one foreign solid stayed favoured. The figures are rev-vdW-DF2's. Its new cases are too few for a pass. Of 6 processes that grew the metal, it grew it in 3, but all of those are just old cases with one more dose. In 6 that grew an oxide or a nitride, it grew no metal, but nothing else either. For 7 precursors, its temperatures of decomposition were a mean 219 K from the published ones (42% of the absolute temperature; +162 K with its sign), or 120 K (23%; +40 K) if their carbon can become graphite, against 85 K for guessing their median. Many of the published ones are only upper bounds, and one is disputed. On the old cases, which are no test of the changes, it grew the metal in 19 of the 24 that did (RPBE in 4, and rev-vdW-DF2 in 2 if every adsorbate crowds every other), and wrongly in 3 of the 11 that didn't. It was off by 78 K (16%; +58 K) in 18 lowest reported temperatures of growth, against 47 K for guessing, and by 267 K (50%; +255 K) in 8 of decomposition, or 126 K (24%; +37 K) with graphite, against 86 K. Temperatures outside 50 to 650 °C count as those ends, and without graphite 9 of the 15 precursors didn't decompose below 650 °C. Most of the processes that grew the metal burn the ligands of Ru, Rh or Ir, and none confirms the model's growth from a chloride, or of a silicide or an aluminide.", "The model also missed our pass mark on published processes for Co, Cu, Ni, Pt, W and four nitrides, with no silicide or aluminide among them. They were listed beforehand, but the model was then changed after runs on closely related cycles, and a few weren't calculated. In rev-vdW-DF2 it grew the metal in 13 of 15 that did (7 if every adsorbate crowds every other, and 4 in RPBE), though two of those were only a Cu precursor's own decomposition. The count stayed at 13 until more of nitrogen's steps were added, which made it 14, but that came after these results had been seen, so the gain is no test. It grew the metal in just 2 of 12 more that had been set aside as poorer tests. It grew a conducting nitride in 2 of 10 that did, and only from 450 °C. Of 28 that gave an oxide, another nitride or nothing, it wrongly grew the conductor in 11 (4 with that crowding), and nothing in 14. With O₂ or O₃ as the only co-reactant, all 12 processes of Co, Cu, Ni and W really gave oxides, but it gave the metal in 7. It was off by a mean 122 K (23% of the absolute temperature; +89 K with its sign) in 11 lowest reported temperatures of growth, most of all on the nitrides, against 79 K for guessing their median. In 11 temperatures of decomposition, many only bounds and none on Cu or Ni, it was off by 264 K (51%; +264 K), or 135 K (26%; +84 K) with graphite, against 66 K. Those figures count as 650 °C the 2 that didn't grow below that, and the 7 that didn't decompose (1 with graphite).", "Against the tabulated enthalpies of 26 whole reactions of 12 precursors (halides, carbonyls and RuO₄), for each molecule of precursor, the mean absolute error was 1.57 eV (47% of the mean size) in rev-vdW-DF2, 1.59 (47%) in r²SCAN+rVV10, 1.94 (57%) in optB88-vdW and 1.76 (52%) in RPBE. Every one was too far uphill in every method, so the methods' spread doesn't show this error. VASP repeated three of them in all but RPBE, and was a further 0.05 to 0.36 eV uphill (2% to 13% of the error). In rev-vdW-DF2, 93 differences between them of over 0.3 eV (5.1 on average) were 15% off, and 95% had the right sign. So rev-vdW-DF2 missed our pass mark (0.5 eV and 15%). For 3 that burn two precursors' ligands, the mean absolute error was 5.53 eV (8.9% of the mean size) in rev-vdW-DF2, 4.46 (7.1%) in r²SCAN+rVV10, 5.67 (9.1%) in optB88-vdW and 4.88 (7.8%) in RPBE. So rev-vdW-DF2 missed our pass mark (the same).", "Against 15 barriers of small molecules on Ru, Rh, Ir and NiAl, derived from measurements (three are those of functionals that match molecular beams, one of them RPBE), the mean absolute error was 0.41 eV (46% of the mean size) in rev-vdW-DF2, 0.50 (55%) in r²SCAN+rVV10, 0.35 (39%) in optB88-vdW and 0.16 (18%) in RPBE. On average rev-vdW-DF2 put the 7 from the gas 0.56 eV (77%) too low, the 5 splittings on the surface 0.29 eV (31%) too low and the 3 recombinations 0.28 eV (22%) too high. In rev-vdW-DF2, 29 differences between them of over 0.2 eV (0.87 on average) were 58% off, and 86% had the right sign. So rev-vdW-DF2 missed our pass mark (0.2 eV and 25%, with differences under 50% off and 85% right in sign). RPBE met it. Trends between faces are barely tested. No measured case had a halogen, a precursor or a large ligand, or was on Mo or a silicide.", "Against 9 binding energies of H, O and small molecules on Ru, Rh and Ir, derived from measurements, the mean absolute error was 0.33 eV (29% of the mean size) in rev-vdW-DF2, 0.49 (43%) in r²SCAN+rVV10, 0.33 (29%) in optB88-vdW and 0.29 (25%) in RPBE. In rev-vdW-DF2, all of them were too strong. RPBE's error is mostly that of NH₃ and two alkanes, which it binds too weakly or not at all. In rev-vdW-DF2, 7 differences between them of over 0.2 eV (0.61 on average) were 25% off, and 100% had the right sign. So rev-vdW-DF2 missed our pass mark (0.2 eV and 25%, with differences under 50% off and 85% right in sign). Trends between faces are barely tested. No measured case had a halogen, a precursor or a large ligand, or was on Mo or a compound."], "this_network": {"fragments": 118, "steps": {"with a saddle": 211, "with no saddle on their lowest proposed path": 1, "with an estimated top": 26, "dropped, since a fragment of theirs falls apart by itself": 3, "left out for want of a value": 3}, "layers": 15, "left_out": ["Hf(NH2)Cp2Cl2* + H* → Hf(NH2)Cp2Cl* + HCl*", "HfCp2(NH)Cl2* + H* → HfCp2(NH)Cl* + HCl*", "HfCl2* + H* → HfCl* + HCl*"]}, "how_steps_are_given": "Each functional's list is the reaction energy and the barrier (electronic, in eV), and log10 of the rate constant per second at 200, 300 and 400 °C. All are for the bare face, and count from reactants that lie apart, so crowding changes them. A rate is the constant times each reactant's coverage, and a landing's is for one site at its dose's pressure. The bonds and the prefactor are rev-vdW-DF2's, and the prefactor goes with the electronic barrier at 300 °C. The lists of fastest steps rank only scissions, chosen transfers and desorption, and not additions or most other reverse steps, which may be faster.", "cycle": {"simulation": "rev-vdW-DF2's at 475 °C", "outcome": "self-limited growth, off the film's composition", "its last cycle's balance for each Hf atom, to two figures, without traces but with side reactions, which an endless supply of gas can make huge": "2 HfCp2Cl2(g) + 3200 NH3(g) → 0.33 Hf3N4(s) + 0.97 HfCl4(g) + 3.9 CH3CCH(g) + 4 C2H2(g) + 4800 H2(g) + 1600 N2(g) + 0.063 HCl(g)", "doubt": "For its gases to leave at 475 °C, the model's crowding has to weaken their binding: HfCl4's by at least 1.5 eV. On a real face they may stay, or react in another way.", "route": "One closed route along that cycle's net flows, for one unit of Hf3N4. Others run beside it, so its net reaction needn't be the balance.", "net": {"reaction": "6 HfCp2Cl2(g) + 12 NH3(g) → Hf3N4(s) + 3 HfCl4(g) + 12 CH3CCH(g) + 12 C2H2(g) + 12 H2(g) + 4 N2(g)", "electronic energy, and free energy at 200, 300 and 400 °C with each gas at 1 bar, in eV": {"rev-vdW-DF2": [53.13, 28.78, 24.7, 20.58], "r²SCAN+rVV10": [56.95, 32.61, 28.53, 24.41], "optB88-vdW": [50.94, 26.6, 22.52, 18.4], "RPBE": [47.13, 22.78, 18.71, 14.59]}, "agreement": "The functionals agree on the sign at 300 °C, where they differ by up to 9.82 eV, or 42% of its mean size."}, "doses": [{"dose": "HfCp2Cl2", "sum": "6 HfCp2Cl2(g) + 12 Cl* → 3 HfCl4(g) + 3 HfCl4* + 12 C2H2(g) + 12 CHCC* + 12 H2(g)", "steps": [{"step": "HfCp2Cl2(g) → HfCp2Cl2*", "times": "6", "rev-vdW-DF2": [-1.76, 0.0, 3.6, 3.6, 3.5], "r²SCAN+rVV10": [-2.26, 0.0, 3.6, 3.6, 3.5], "optB88-vdW": [-2.0, 0.0, 3.6, 3.6, 3.5], "RPBE": [-0.6, 0.0, 3.6, 3.6, 3.5]}, {"step": "HfCp2Cl2* → Hf(cyclo[CCHCHCHCH])CpCl2* + H*", "times": "6", "rev-vdW-DF2": [-1.71, 0.33, 9.7, 10.1, 10.4], "r²SCAN+rVV10": [-2.08, 0.27, 10.3, 10.6, 10.8], "optB88-vdW": [-1.86, 0.33, 9.8, 10.1, 10.4], "RPBE": [-0.55, 0.71, 5.7, 6.8, 7.6], "bonds_at_the_saddle": "C–H 1.46 Å", "log10_prefactor": 13.0}, {"step": "Hf(cyclo[CCHCHCHCH])CpCl2* → HfCpCl2* + cyclo[CCHCHCHCH]*", "times": "6", "rev-vdW-DF2": [0.57, 1.29, -1.0, 1.4, 3.2], "r²SCAN+rVV10": [0.52, 1.3, -1.1, 1.3, 3.1], "optB88-vdW": [0.55, 1.24, -0.4, 1.9, 3.5], "RPBE": [0.28, 0.92, 2.9, 4.7, 5.9], "bonds_at_the_saddle": "Hf–C 2.61 Å", "log10_prefactor": 12.8}, {"step": "HfCpCl2* → HfCl2* + (Cp)*", "times": "6", "note": "Its top is the highest of several saddles.", "rev-vdW-DF2": [0.35, 1.34, -1.3, 1.2, 2.9], "r²SCAN+rVV10": [0.29, 1.34, -1.3, 1.2, 2.9], "optB88-vdW": [0.25, 1.24, -0.2, 2.1, 3.6], "RPBE": [0.53, 1.44, -2.4, 0.3, 2.1], "bonds_at_the_saddle": "Hf–C 2.89 Å", "log10_prefactor": 13.0}, {"step": "(Cp)* → cyclo[CCHCHCHCH]* + H*", "times": "6", "rev-vdW-DF2": [0.37, 1.6, -3.6, -0.8, 1.1], "r²SCAN+rVV10": [0.07, 1.48, -2.3, 0.2, 2.0], "optB88-vdW": [0.23, 1.56, -3.1, -0.5, 1.4], "RPBE": [0.3, 1.57, -3.2, -0.5, 1.3], "bonds_at_the_saddle": "C–H 1.68 Å", "log10_prefactor": 13.2}, {"step": "cyclo[CCHCHCHCH]* → cyclo[CCCHCHCH]* + H*", "times": "12", "rev-vdW-DF2": [0.72, 1.73, -4.6, -1.6, 0.5], "r²SCAN+rVV10": [0.43, 1.66, -3.9, -1.0, 1.0], "optB88-vdW": [0.59, 1.72, -4.5, -1.5, 0.6], "RPBE": [0.54, 1.7, -4.3, -1.4, 0.7], "bonds_at_the_saddle": "C–H 1.71 Å", "log10_prefactor": 13.6}, {"step": "cyclo[CCCHCHCH]* → CHCHCHCC*", "times": "12", "rev-vdW-DF2": [0.53, 1.23, 1.2, 3.4, 4.9], "r²SCAN+rVV10": [0.53, 1.28, 0.7, 2.9, 4.5], "optB88-vdW": [0.4, 1.13, 2.3, 4.3, 5.7], "RPBE": [0.43, 1.34, 0.1, 2.4, 4.1], "bonds_at_the_saddle": "C–C 2.54 Å", "log10_prefactor": 14.2}, {"step": "CHCHCHCC* → CHCC* + C2H2*", "times": "12", "rev-vdW-DF2": [0.96, 1.2, 0.6, 2.7, 4.2], "r²SCAN+rVV10": [0.67, 1.03, 2.4, 4.2, 5.5], "optB88-vdW": [0.81, 1.15, 1.2, 3.2, 4.6], "RPBE": [0.85, 1.33, -0.7, 1.6, 3.3], "bonds_at_the_saddle": "C–C 2.08 Å", "log10_prefactor": 13.3}, {"step": "HfCl2* + Cl* → HfCl3*", "times": "6", "rev-vdW-DF2": [0.12, 0.5, 6.8, 7.8, 8.4], "r²SCAN+rVV10": [0.12, 0.57, 6.0, 7.1, 7.9], "optB88-vdW": [0.18, 0.51, 6.7, 7.7, 8.3], "RPBE": [0.29, 0.67, 5.0, 6.3, 7.1], "bonds_at_the_saddle": "Hf–Cl 3.42 Å", "log10_prefactor": 12.1}, {"step": "HfCl3* + Cl* → HfCl4*", "times": "6", "rev-vdW-DF2": [-0.82, 0.4, 7.9, 8.7, 9.2], "r²SCAN+rVV10": [-0.66, 0.51, 6.7, 7.7, 8.3], "optB88-vdW": [-0.76, 0.42, 7.7, 8.5, 9.0], "RPBE": [-0.53, 0.63, 5.5, 6.6, 7.4], "bonds_at_the_saddle": "Hf–Cl 3.70 Å", "log10_prefactor": 12.2}, {"step": "HfCl4* → HfCl4(g)", "times": "3", "rev-vdW-DF2": [4.36, 4.36, -27.5, -19.6, -14.1], "r²SCAN+rVV10": [4.99, 4.99, -34.2, -25.1, -18.8], "optB88-vdW": [4.52, 4.52, -29.2, -21.0, -15.3], "RPBE": [2.57, 2.57, -8.4, -3.9, -0.7], "log10_prefactor": 18.7}, {"step": "C2H2* → C2H2(g)", "times": "12", "rev-vdW-DF2": [1.79, 1.79, -2.4, 0.9, 3.1], "r²SCAN+rVV10": [2.25, 2.25, -7.3, -3.2, -0.3], "optB88-vdW": [1.96, 1.96, -4.2, -0.6, 1.9], "RPBE": [1.44, 1.44, 1.3, 3.9, 5.7], "log10_prefactor": 16.6}, {"step": "2 H* → H2*", "times": "12", "rev-vdW-DF2": [0.57, 1.15, 0.9, 3.0, 4.5], "r²SCAN+rVV10": [0.92, 1.37, -1.5, 1.1, 2.9], "optB88-vdW": [0.73, 1.28, -0.5, 1.8, 3.5], "RPBE": [0.76, 1.35, -1.2, 1.3, 3.0], "bonds_at_the_saddle": "H–H 1.17 Å", "log10_prefactor": 13.1}, {"step": "H2* → H2(g)", "times": "12", "rev-vdW-DF2": [0.15, 0.15, 12.4, 12.5, 12.6], "r²SCAN+rVV10": [0.22, 0.22, 11.7, 11.9, 12.1], "optB88-vdW": [0.16, 0.16, 12.3, 12.5, 12.5], "RPBE": [-0.05, 0.0, 13.0, 13.1, 13.1], "log10_prefactor": 13.9}]}, {"dose": "NH3", "sum": "3 HfCl4* + 12 CHCC* + 12 NH3(g) → Hf3N4(s) + 12 CH3CCH(g) + 4 N2(g) + 12 Cl*", "steps": [{"step": "HfCl4* → HfCl3* + Cl*", "times": "3", "rev-vdW-DF2": [0.82, 1.22, 0.2, 2.4, 4.0], "r²SCAN+rVV10": [0.66, 1.17, 0.7, 2.9, 4.4], "optB88-vdW": [0.76, 1.18, 0.6, 2.8, 4.4], "RPBE": [0.53, 1.16, 0.8, 3.0, 4.5], "bonds_at_the_saddle": "Hf–Cl 3.70 Å", "log10_prefactor": 13.2}, {"step": "HfCl3* → HfCl2* + Cl*", "times": "3", "rev-vdW-DF2": [-0.12, 0.38, 8.5, 9.2, 9.7], "r²SCAN+rVV10": [-0.12, 0.46, 7.7, 8.6, 9.2], "optB88-vdW": [-0.18, 0.33, 9.0, 9.6, 10.1], "RPBE": [-0.29, 0.38, 8.5, 9.2, 9.7], "bonds_at_the_saddle": "Hf–Cl 3.42 Å", "log10_prefactor": 12.6}, {"step": "HfCl2* → HfCl* + Cl*", "times": "3", "rev-vdW-DF2": [0.98, 1.28, -0.8, 1.6, 3.2], "r²SCAN+rVV10": [0.82, 1.34, -1.4, 1.1, 2.8], "optB88-vdW": [0.91, 1.24, -0.3, 2.0, 3.6], "RPBE": [0.75, 1.25, -0.5, 1.9, 3.5], "bonds_at_the_saddle": "Hf–Cl 3.89 Å", "log10_prefactor": 12.9}, {"step": "NH3(g) → NH3*", "times": "12", "rev-vdW-DF2": [-1.07, 0.0, 5.3, 5.2, 5.2], "r²SCAN+rVV10": [-1.17, 0.0, 5.3, 5.2, 5.2], "optB88-vdW": [-1.11, 0.0, 5.3, 5.2, 5.2], "RPBE": [-0.59, 0.0, 5.3, 5.2, 5.2]}, {"step": "NH3* → NH2* + H*", "times": "12", "rev-vdW-DF2": [-0.43, 1.02, 2.7, 4.3, 5.4], "r²SCAN+rVV10": [-0.74, 0.99, 3.0, 4.5, 5.6], "optB88-vdW": [-0.59, 1.06, 2.3, 4.0, 5.2], "RPBE": [-0.46, 1.06, 2.2, 3.9, 5.1], "bonds_at_the_saddle": "N–H 1.46 Å", "log10_prefactor": 13.3}, {"step": "NH2* → NH* + H*", "times": "13", "rev-vdW-DF2": [0.66, 1.87, -4.5, -1.3, 0.9], "r²SCAN+rVV10": [0.42, 1.88, -4.6, -1.5, 0.8], "optB88-vdW": [0.47, 1.81, -3.8, -0.8, 1.4], "RPBE": [0.33, 1.72, -2.9, 0.0, 2.0], "bonds_at_the_saddle": "N–H 1.61 Å", "log10_prefactor": 15.1}, {"step": "HfCl* + NH* → Hf(NH)Cl*", "times": "3", "rev-vdW-DF2": [-2.43, 0.16, 10.4, 10.7, 10.9], "r²SCAN+rVV10": [-2.31, 0.37, 8.1, 8.8, 9.3], "optB88-vdW": [-2.32, 0.23, 9.7, 10.1, 10.4], "RPBE": [-2.17, 0.45, 7.3, 8.1, 8.7], "bonds_at_the_saddle": "Hf–N 3.20 Å", "log10_prefactor": 12.1}, {"step": "Hf(NH)Cl* → Hf(NH)* + Cl*", "times": "3", "rev-vdW-DF2": [0.85, 0.99, 2.4, 4.2, 5.5], "r²SCAN+rVV10": [0.88, 1.06, 1.6, 3.5, 4.9], "optB88-vdW": [0.81, 0.96, 2.7, 4.4, 5.7], "RPBE": [0.72, 0.99, 2.3, 4.1, 5.4], "bonds_at_the_saddle": "Hf–Cl 3.92 Å", "log10_prefactor": 12.9}, {"step": "Hf(NH)* → HfN* + H*", "times": "3", "rev-vdW-DF2": [0.05, 0.93, 3.5, 5.0, 6.1], "r²SCAN+rVV10": [-0.17, 0.88, 4.0, 5.4, 6.4], "optB88-vdW": [-0.09, 0.95, 3.2, 4.8, 5.9], "RPBE": [-0.1, 0.94, 3.4, 4.9, 6.0], "bonds_at_the_saddle": "N–H 1.45 Å", "log10_prefactor": 13.2}, {"step": "HfN* → HfN(s), as at a kink, with no saddle by assumption", "times": "3", "reaction_energy_eV": {"rev-vdW-DF2": -3.27, "r²SCAN+rVV10": -3.31, "optB88-vdW": -3.12, "RPBE": -2.89}}, {"step": "2 NH* → NH2* + N*", "rev-vdW-DF2": [0.31, 0.72, 5.0, 6.1, 6.9], "r²SCAN+rVV10": [0.36, 0.76, 4.6, 5.8, 6.7], "optB88-vdW": [0.39, 0.82, 3.9, 5.3, 6.2], "RPBE": [0.72, 1.11, 0.9, 2.7, 4.0], "bonds_at_the_saddle": "N–H 1.33 Å, N–H 1.31 Å", "log10_prefactor": 12.5}, {"step": "3 HfN(s) + N* → Hf3N4(s)", "reaction_energy_eV": {"rev-vdW-DF2": -1.29, "r²SCAN+rVV10": -1.35, "optB88-vdW": -1.24, "RPBE": -0.97}}, {"step": "2 NH* → NHNH*", "times": "4", "rev-vdW-DF2": [0.41, 1.51, -4.1, -1.3, 0.7], "r²SCAN+rVV10": [0.78, 1.85, -7.8, -4.4, -1.9], "optB88-vdW": [0.64, 1.66, -5.7, -2.7, -0.5], "RPBE": [0.83, 2.04, -9.8, -6.0, -3.3], "bonds_at_the_saddle": "N–N 1.93 Å", "log10_prefactor": 11.9}, {"step": "NHNH* → NHN* + H*", "times": "4", "rev-vdW-DF2": [0.34, 1.3, 0.6, 2.8, 4.3], "r²SCAN+rVV10": [0.17, 1.33, 0.3, 2.5, 4.1], "optB88-vdW": [0.23, 1.3, 0.7, 2.8, 4.4], "RPBE": [0.28, 1.33, 0.4, 2.6, 4.1], "bonds_at_the_saddle": "N–H 1.61 Å", "log10_prefactor": 14.2}, {"step": "NHN* → N2* + H*", "times": "4", "rev-vdW-DF2": [-0.25, 0.89, 5.3, 6.6, 7.6], "r²SCAN+rVV10": [-0.19, 0.91, 5.1, 6.5, 7.5], "optB88-vdW": [-0.29, 0.9, 5.2, 6.6, 7.5], "RPBE": [-0.56, 0.93, 4.9, 6.3, 7.3], "bonds_at_the_saddle": "N–H 1.42 Å", "log10_prefactor": 14.5}, {"step": "CHCC* + H* → CH2CC*", "times": "12", "rev-vdW-DF2": [-0.4, 0.9, 3.8, 5.4, 6.6], "r²SCAN+rVV10": [-0.14, 1.13, 1.3, 3.4, 4.9], "optB88-vdW": [-0.28, 0.97, 3.0, 4.8, 6.1], "RPBE": [-0.44, 1.0, 2.6, 4.5, 5.8], "bonds_at_the_saddle": "C–H 1.76 Å", "log10_prefactor": 13.3}, {"step": "CH2CC* + H* → CH3CC*", "times": "12", "rev-vdW-DF2": [0.08, 1.14, 0.4, 2.6, 4.1], "r²SCAN+rVV10": [0.36, 1.37, -2.1, 0.5, 2.3], "optB88-vdW": [0.2, 1.26, -0.9, 1.5, 3.2], "RPBE": [0.03, 1.29, -1.1, 1.3, 3.0], "bonds_at_the_saddle": "C–H 1.54 Å", "log10_prefactor": 12.6}, {"step": "CH3CC* + H* → CH3CCH*", "times": "12", "rev-vdW-DF2": [-0.03, 0.87, 4.0, 5.6, 6.7], "r²SCAN+rVV10": [0.07, 1.03, 2.4, 4.3, 5.6], "optB88-vdW": [0.03, 0.98, 2.9, 4.7, 6.0], "RPBE": [-0.06, 1.02, 2.5, 4.4, 5.7], "bonds_at_the_saddle": "C–H 1.63 Å", "log10_prefactor": 13.3}, {"step": "CH3CCH* → CH3CCH(g)", "times": "12", "rev-vdW-DF2": [1.65, 1.65, -0.6, 2.4, 4.5], "r²SCAN+rVV10": [2.1, 2.1, -5.3, -1.5, 1.2], "optB88-vdW": [1.84, 1.84, -2.5, 0.8, 3.1], "RPBE": [1.19, 1.19, 4.4, 6.5, 7.9], "log10_prefactor": 17.0}, {"step": "N2* → N2(g)", "times": "4", "rev-vdW-DF2": [0.69, 0.69, 8.0, 9.2, 9.9], "r²SCAN+rVV10": [0.78, 0.78, 7.1, 8.4, 9.3], "optB88-vdW": [0.75, 0.75, 7.4, 8.7, 9.5], "RPBE": [0.34, 0.34, 11.7, 12.2, 12.5], "log10_prefactor": 15.2}]}]}, "competing_reactions": {"fastest_steps_of_each_reactant_and_ligand": {"HfCp2Cl2*": [{"step": "HfCp2Cl2* → HfCpCl2* + (Cp)*", "note": "Its top is the highest of several saddles.", "rev-vdW-DF2": [-1.51, 0.0, 11.9, 11.9, 11.9], "r²SCAN+rVV10": [-1.63, 0.02, 11.7, 11.7, 11.8], "optB88-vdW": [-1.53, 0.02, 11.6, 11.7, 11.7], "RPBE": [-0.56, 1.12, -0.1, 2.0, 3.5], "bonds_at_the_saddle": "Hf–C 2.54 Å", "log10_prefactor": 11.9}, {"step": "HfCp2Cl2* → Hf(cyclo[CCHCHCHCH])CpCl2* + H*", "values": "as above"}, {"step": "HfCp2Cl2* → HfCp2Cl* + Cl*", "rev-vdW-DF2": [-1.07, 0.63, 6.1, 7.2, 7.9], "r²SCAN+rVV10": [-1.3, 0.57, 6.7, 7.7, 8.3], "optB88-vdW": [-1.09, 0.61, 6.2, 7.3, 8.0], "RPBE": [-0.01, 0.79, 4.3, 5.7, 6.7], "bonds_at_the_saddle": "Hf–Cl 4.89 Å", "log10_prefactor": 12.7}, {"step": "HfCp2Cl2* → HfCp2Cl2(g)", "rev-vdW-DF2": [1.76, 1.76, -0.9, 2.2, 4.4], "r²SCAN+rVV10": [2.26, 2.26, -6.3, -2.2, 0.6], "optB88-vdW": [2.0, 2.0, -3.5, 0.1, 2.6], "RPBE": [0.6, 0.6, 11.3, 12.3, 13.0], "log10_prefactor": 17.7}], "NH3*": [{"step": "NH3* + NH* → 2 NH2*", "rev-vdW-DF2": [-1.08, 0.0, 13.0, 13.1, 13.1], "r²SCAN+rVV10": [-1.15, 0.0, 13.0, 13.1, 13.1], "optB88-vdW": [-1.06, 0.0, 13.0, 13.1, 13.1], "RPBE": [-0.8, 0.0, 13.0, 13.1, 13.1], "bonds_at_the_saddle": "N–H 1.41 Å, N–H 1.25 Å", "log10_prefactor": 13.1}, {"step": "NH3* + N* → NH2* + NH*", "rev-vdW-DF2": [-1.4, 0.0, 13.0, 13.1, 13.1], "r²SCAN+rVV10": [-1.51, 0.0, 13.0, 13.1, 13.1], "optB88-vdW": [-1.45, 0.0, 13.0, 13.1, 13.1], "RPBE": [-1.52, 0.0, 13.0, 13.1, 13.1], "bonds_at_the_saddle": "N–H 1.44 Å, N–H 1.26 Å", "log10_prefactor": 13.1}, {"step": "NH3* → NH3(g)", "rev-vdW-DF2": [1.07, 1.07, 4.5, 6.3, 7.5], "r²SCAN+rVV10": [1.17, 1.17, 3.4, 5.4, 6.7], "optB88-vdW": [1.11, 1.11, 4.1, 5.9, 7.2], "RPBE": [0.59, 0.59, 9.6, 10.5, 11.1], "log10_prefactor": 15.7}, {"step": "NH3* → NH2* + H*", "values": "as above"}], "(Cp)*": [{"step": "(Cp)* → cyclo[CCHCHCHCH]* + H*", "values": "as above"}]}, "the_precursor_alone": {"about": "One dose and purge of the precursor on the clean face at 400 °C, in rev-vdW-DF2's simulation.", "gases_given_off_less_taken_up_per_nm2": {"HfCp2Cl2(g)": -1.1, "H2(g)": 0.85, "C2H2(g)": 0.2, "CpH(g)": 0.019}, "left_on_each_nm2": {"cyclo[CCHCHCHCH]*": 1.0, "HfH(cyclo[CCHCHCHCH])Cl*": 0.73, "Cl*": 0.43, "HfCl4*": 0.23, "CHCC*": 0.2, "Hf(cyclo[CCHCHCHCH])Cl*": 0.12}, "one_of_its_routes": "HfCp2Cl2(g) → 2/3 HfH(cyclo[CCHCHCHCH])Cl* + 1/3 HfCl4* + 4/3 cyclo[CCHCHCHCH]* + 2/3 H2(g)", "steps": [{"step": "HfCp2Cl2(g) → HfCp2Cl2*", "values": "as above"}, {"step": "HfCp2Cl2* → Hf(cyclo[CCHCHCHCH])CpCl2* + H*", "values": "as above"}, {"step": "Hf(cyclo[CCHCHCHCH])CpCl2* → HfCpCl2* + cyclo[CCHCHCHCH]*", "values": "as above"}, {"step": "HfCpCl2* → HfCpCl* + Cl*", "times": "2/3", "rev-vdW-DF2": [0.04, 0.48, 7.2, 8.1, 8.7], "r²SCAN+rVV10": [-0.1, 0.44, 7.6, 8.4, 9.0], "optB88-vdW": [-0.01, 0.44, 7.6, 8.4, 9.0], "RPBE": [-0.15, 0.53, 6.7, 7.7, 8.3], "bonds_at_the_saddle": "Hf–Cl 3.37 Å", "log10_prefactor": 12.3}, {"step": "HfCpCl2* → HfCl2* + (Cp)*", "times": "1/3", "values": "as above"}, {"step": "HfCl2* + Cl* → HfCl3*", "times": "1/3", "values": "as above"}, {"step": "HfCl3* + Cl* → HfCl4*", "times": "1/3", "values": "as above"}, {"step": "HfCpCl* + cyclo[CCHCHCHCH]* → Hf(cyclo[CCHCHCHCH])CpCl*", "times": "2/3", "rev-vdW-DF2": [-0.8, 0.49, 7.1, 8.0, 8.6], "r²SCAN+rVV10": [-0.67, 0.5, 7.0, 7.9, 8.6], "optB88-vdW": [-0.74, 0.51, 6.9, 7.8, 8.4], "RPBE": [-0.67, 0.69, 5.0, 6.3, 7.2], "bonds_at_the_saddle": "Hf–C 4.12 Å", "log10_prefactor": 12.3}, {"step": "Hf(cyclo[CCHCHCHCH])CpCl* + H* → HfH(cyclo[CCHCHCHCH])CpCl*", "times": "2/3", "rev-vdW-DF2": [-0.47, 0.31, 9.5, 10.1, 10.5], "r²SCAN+rVV10": [-0.41, 0.4, 8.5, 9.3, 9.8], "optB88-vdW": [-0.44, 0.33, 9.3, 9.9, 10.4], "RPBE": [-0.4, 0.28, 9.8, 10.3, 10.7], "bonds_at_the_saddle": "Hf–H 3.14 Å", "log10_prefactor": 12.8}, {"step": "HfH(cyclo[CCHCHCHCH])CpCl* → HfH(cyclo[CCHCHCHCH])Cl* + (Cp)*", "times": "2/3", "rev-vdW-DF2": [-0.05, 0.84, 3.5, 5.0, 6.1], "r²SCAN+rVV10": [-0.1, 0.88, 3.0, 4.6, 5.8], "optB88-vdW": [-0.06, 0.83, 3.5, 5.1, 6.2], "RPBE": [-0.16, 0.77, 4.2, 5.6, 6.6], "bonds_at_the_saddle": "Hf–C 2.75 Å", "log10_prefactor": 12.4}, {"step": "(Cp)* → cyclo[CCHCHCHCH]* + H*", "values": "as above"}, {"step": "2 H* → H2*", "times": "2/3", "values": "as above"}, {"step": "H2* → H2(g)", "times": "2/3", "values": "as above"}]}, "by_thermodynamics": {"about": "Each reactant's most favourable overall reaction by itself or with the film, whatever its rate, among the calculated solids and this network's gases, by rev-vdW-DF2's free energy at 300 °C.", "HfCp2Cl2": {"reaction": "HfCp2Cl2(g) → 1/2 HfC(s) + 7 C(s) + 1/2 HfCl4(g) + 5/2 CH4(g)", "electronic energy, and free energy at 200, 300 and 400 °C with each gas at 1 bar, in eV": {"rev-vdW-DF2": [-3.13, -4.41, -4.64, -4.85], "r²SCAN+rVV10": [-3.16, -4.44, -4.67, -4.88], "optB88-vdW": [-3.21, -4.48, -4.71, -4.93], "RPBE": [-2.53, -3.81, -4.04, -4.25]}, "agreement": "The functionals agree on the sign at 300 °C, where they differ by up to 0.67 eV, or 15% of its mean size."}, "NH3": {"reaction": "3 HfN(s) + NH3(g) → Hf3N4(s) + 3/2 H2(g)", "electronic energy, and free energy at 200, 300 and 400 °C with each gas at 1 bar, in eV": {"rev-vdW-DF2": [-0.07, -0.45, -0.47, -0.5], "r²SCAN+rVV10": [-0.35, -0.73, -0.75, -0.77], "optB88-vdW": [-0.27, -0.65, -0.67, -0.69], "RPBE": [0.44, 0.06, 0.04, 0.02]}, "agreement": "The functionals disagree on the sign at 300 °C, where they differ by up to 0.79 eV, or 164% of its mean size."}}, "decomposition_in_the_gas": {"method": "Single points in Gaussian bases in our DFT code, on PBE0-D3(BJ) structures, for the single steps that a search with the learned potential OrbMol-v2 found likeliest. Saddles have transition-state theory's rates, and bonds that break without one a ceiling, from rejoining at every collision. The rates are for 10 Pa of the vapour in 100 Pa of N2, and are forward ones alone, so less is lost where the products rejoin. Surfaces, chains and routes of several steps aren't counted, and can be far faster. Against 5 measured rates of silanes' and aluminium alkyls' eliminations at high pressure, the rates were off by a mean factor of 18.1 in ωB97M-V, 19.8 in PBE0-D3(BJ) and 86.0 in r²SCAN-D4. As free-energy barriers, in ωB97M-V, 8 differences between them of over 0.2 eV (0.68 on average) were 29% off, and 100% had the right sign. So ωB97M-V missed our pass mark (tenfold, with differences under 50% off and 85% right in sign). No transition metal's rate was checked, nor the slowing at low pressure. These rates aren't in the simulation.", "HfCp2Cl2": {"fastest_at_400_°C": "HfCp2Cl2 → HfCpCl2 + Cp", "log10 of a ceiling on the calculated channels' forward rate per second at 200, 300 and 400 °C": {"ωB97M-V": [-21.7, -14.3, -9.2], "PBE0-D3(BJ)": [-20.1, -13.1, -8.1], "r²SCAN-D4": [-18.5, -11.7, -6.9], "ωB97M(2)": [-23.4, -15.8, -10.4]}}, "NH3": {"fastest_at_400_°C": "NH3 → NH2 + H", "log10 of a ceiling on the calculated channels' forward rate per second at 200, 300 and 400 °C": {"ωB97M-V": [-38.2, -29.6, -23.6], "PBE0-D3(BJ)": [-36.8, -28.6, -22.7], "r²SCAN-D4": [-36.3, -28.1, -22.3], "ωB97M(2)": [-38.4, -29.8, -23.8], "CCSD(T)": [-37.9, -29.4, -23.5]}}}}, "simulated_growth": {"about": "Simulated every 25 °C. Growth is the metal's atoms a nm² in the last cycle, and counts from 0.15. It's unlimited, as in chemical vapour deposition, if it's over 30 or if a dose of the precursor by itself still deposits over a quarter as much after 200 to 1,900 s of it, on the shared steps, which lack any traps or routes that this cycle's add. That deposit may then still be changing, by tenfold or more. What one reactant deposits otherwise is named at about that share, and etching is a net loss of the metal. Such rates assume an endless supply of gas. Self-limited growth needn't be saturated, since the cycle may clear the residues that stop a reactant by itself. A window is where growth is self-limited, the metal's share of the deposit is within 9 at.% of the film's, the precursor doesn't go on depositing with its residues, and no foreign solid is named. One is named only if it's favoured at the end of every dose (in unlimited growth, of the precursor's), among the elements and the incomplete set of compounds, nearly all binary, that were calculated. The face also has to hold over one atom a nm² of each of its foreign elements, even if only in whole ligands, so a solid may be favoured within a window too. Of several, the one that gains most for each of its atoms is named, though another may be more stable. Here a deposit with over 7 N for 6 Hf is off the film's composition too, since Hf3N4 would otherwise count as HfN. Wherever growth passed those tests as self-limited, up to five cycles were also run with the precursor's dose 100 times as long, and likewise with that of any co-reactant with Al or Zn. The precursor's part of a deposit is its metal, and that co-reactant's is all the rest. Unless that part was then under 4.5 atoms a nm², or under 7.5 times the usual growth, whole runs followed with the dose 10 and 100 times as long, and one that swings gives its mean. A rise from one length to the next is steep if each usual dose's length adds over 0.15 atoms a nm², and over a quarter of the usual growth. Growth doesn't count as self-limited where that part passes 45 atoms a nm² (80 for the precursor on a metal, with a co-reactant of Si or B, or with one of Al or Zn where the precursor alone deposits under 0.15) with or after a steep rise, even if it then levels off. Where the hundredfold dose gave under 45, but over 13.5 and over 22.5 times the usual growth, a dose 1,000 times as long was run too, which counts only if its own rise is steep. All those runs start from the clean face, which a longer dose can poison sooner, so a rise can be missed. The amounts are given up to 400 °C, and not for the further runs. All four functionals put every checked deposition from a halide, a carbonyl or RuO4 too far uphill, by about half of its enthalpy's mean size, so a lack of growth, or etching, may be false even where they agree.", "doubt": "On a nitride the model has only some of the states through which a real cycle may run, and the metal has to lose its halogens and organic ligands before it joins the film. That can decide the outcome, so a lack of growth may be false. In rev-vdW-DF2 a deposit of another composition grows at 475 to 650 °C, which doesn't count as the film. At 475 °C the solids gain 1.3 N for each Hf. Any metal from the precursor by itself grows at this compound face's rates, though it would soon cover the face, so such growth may be false. The precursor's carbon has no sink in the model's main runs, so any that stays shuts the face, and limits the growth by assumption. A lack of deposition by the precursor alone, or a window's upper end, is therefore no sign that it's stable. In the other limit, if its carbon can also become graphite with no barrier, which may be too easy, the precursor alone first goes on depositing at 525 °C in rev-vdW-DF2. Only bare C atoms and chains become graphite, so any other fragments can jam the face, and delay that by over 100 K. Near or below the simulated amounts of NH2*, DFT's layers rebuild the face or react, so their saturation is unsure, and a real face may go on reacting.", "rev-vdW-DF2": {"outcomes": {"50 to 200 °C": "no growth of HfN", "225 to 450 °C": "no growth of HfN, with solid C favoured", "475 °C": "self-limited growth, off the film's composition", "500 to 525 °C": "self-limited growth, off the film's composition, with solid C favoured", "550 to 600 °C": "self-limited growth, off the film's composition", "625 to 650 °C": "self-limited growth, off the film's composition; the precursor by itself deposits more if its residues can form HfC"}, "°C": [100, 150, 200, 250, 300, 350, 400], "Hf in a cycle": [0, 0, 0, 0, 0, 0, 0], "N in a cycle": [0, 0, 0, 0, 0, 0, 0], "Hf from the precursor alone, with no sink for its carbon": [0, 0, 0, 0, 0, 0, 0], "Hf from the precursor alone, if its residues can form solids, and its carbon graphite, with no barrier": [0, 0, 0, 0, 0, 0, 0], "C left in broken ligands by its first dose": [7.3, 7.4, 7.3, 7.5, 8.2, 9.9, 10], "at_400_°C_where_the_cycles_give_no_growth": {"left_on_each_nm2": {"Hf(cyclo[CCHCHCHCH])(NH)Cl*": 2.2, "Cl*": 0.69}, "most_limiting_step": "The face is still slowly filling with C, of which the doses remove less than they bring."}}, "r²SCAN+rVV10": {"outcomes": {"50 to 200 °C": "no growth of HfN", "225 to 475 °C": "no growth of HfN, with solid C favoured", "500 to 575 °C": "self-limited growth, off the film's composition, with solid C favoured", "600 to 650 °C": "self-limited growth, off the film's composition"}, "°C": [100, 150, 200, 250, 300, 350, 400], "Hf in a cycle": [0, 0, 0, 0, 0, 0, 0], "N in a cycle": [0, 0, 0, 0, 0, 0, 0], "Hf from the precursor alone, with no sink for its carbon": [0, 0, 0, 0, 0, 0, 0], "Hf from the precursor alone, if its residues can form solids, and its carbon graphite, with no barrier": [0, 0, 0, 0, 0, 0, 0], "still_changing_in_the_last_cycle": "475 °C", "C left in broken ligands by its first dose": [7.4, 7.4, 7.4, 9.2, 11, 11, 11], "at_400_°C_where_the_cycles_give_no_growth": {"left_on_each_nm2": {"Hf(cyclo[CCHCHCHCH])(NH)Cl*": 1.9, "Cl*": 1.8, "NH*": 1.5, "NH2*": 0.12}, "most_limiting_step": "cyclo[CCHCHCHCH]* → cyclo[CCCHCHCH]* + H*, in the dose and purge of HfCp2Cl2. Its barrier on the bare face is 1.66 eV. Made ten times faster both ways, it raises the growth a few cycles later from 0.00072 to 0.0012, the most of 26 tried that pile up no residue. Over the last 20 of 200 more cycles the mean growth is 0.0011 with that haste, and 0.00072 without."}}, "optB88-vdW": {"outcomes": {"50 to 200 °C": "no growth of HfN", "225 to 425 °C": "no growth of HfN, with solid C favoured", "450 to 525 °C": "self-limited growth, off the film's composition, with solid C favoured", "550 to 650 °C": "self-limited growth, off the film's composition"}, "°C": [100, 150, 200, 250, 300, 350, 400], "Hf in a cycle": [0, 0, 0, 0, 0, 0, 0], "N in a cycle": [0, 0, 0, 0, 0, 0, 0], "Hf from the precursor alone, with no sink for its carbon": [0, 0, 0, 0, 0, 0, 0], "Hf from the precursor alone, if its residues can form solids, and its carbon graphite, with no barrier": [0, 0, 0, 0, 0, 0, 0], "C left in broken ligands by its first dose": [7.4, 7.3, 7.3, 7.9, 9.4, 10, 11], "at_400_°C_where_the_cycles_give_no_growth": {"left_on_each_nm2": {"Hf(cyclo[CCHCHCHCH])(NH)Cl*": 2.0, "Cl*": 1.1, "NH*": 0.089}}}, "RPBE": {"outcomes": {"50 to 175 °C": "no growth of HfN", "200 to 350 °C": "no growth of HfN, with solid C favoured", "375 to 650 °C": "no growth of HfN"}, "°C": [100, 150, 200, 250, 300, 350, 400], "Hf in a cycle": [0, 0, 0, 0, 0, 0, 0], "N in a cycle": [0, 0.016, 0, 0, 0, 0, 0], "Hf from the precursor alone, with no sink for its carbon": [0, 0, 0, 0, 0, 0, 0], "Hf from the precursor alone, if its residues can form solids, and its carbon graphite, with no barrier": [0, 0, 0, 0, 0, 0, 0], "C left in broken ligands by its first dose": [0.93, 0.92, 0.92, 1.0, 1.6, 2.0, 1.8], "at_400_°C_where_the_cycles_give_no_growth": {"left_on_each_nm2": {"Cl*": 1.9, "NH*": 0.51}, "most_limiting_step": "The face is still slowly filling with Cl, of which the doses remove less than they bring."}}, "rev-vdW-DF2, if every adsorbate crowds every other": {"50 to 250 °C": "no growth of HfN", "275 to 425 °C": "no growth of HfN, with solid C favoured", "450 to 525 °C": "self-limited growth, off the film's composition, with solid C favoured", "550 to 600 °C": "self-limited growth, off the film's composition", "625 to 650 °C": "self-limited growth, off the film's composition; the precursor by itself deposits more if its residues can form HfC"}, "rev-vdW-DF2, if a metal atom can join or leave the film with one halogen, as at a kink": {"50 to 200 °C": "no growth of HfN", "225 to 450 °C": "no growth of HfN, with solid C favoured", "475 to 500 °C": "self-limited growth, off the film's composition", "525 °C": "self-limited growth, off the film's composition, with solid C favoured", "550 to 600 °C": "self-limited growth, off the film's composition", "625 to 650 °C": "self-limited growth, off the film's composition; the precursor by itself deposits more if its residues can form HfC"}}, "one_simulated_cycle": {"about": "Cycle 67 of rev-vdW-DF2's simulation at 475 °C, on each nm². Only the largest amounts are given.", "doses": [{"dose": "HfCp2Cl2", "gases_given_off_less_taken_up": {"C2H2(g)": 1.2, "H2(g)": 1.1, "HfCp2Cl2(g)": -0.61, "HfCl4(g)": 0.3, "HCl(g)": 0.016, "CH3CCH(g)": 0.014, "CpH(g)": 0.0054}, "left_after_its_purge": {"Cl*": 2.5, "CHCC*": 1.2, "HfCl4*": 0.76}, "change_in_solids": {}}, {"dose": "NH3", "gases_given_off_less_taken_up": {"H2(g)": 1500, "NH3(g)": -1000, "N2(g)": 500, "CH3CCH(g)": 1.2, "HCN(g)": 0.0083, "CH3(g)": 0.0054, "CH4(g)": 0.0054}, "left_after_its_purge": {"Cl*": 3.7, "HfCl4*": 0.46}, "change_in_solids": {"Hf3N4(s)": 0.1}}]}, "simulated_window_up_to_400_°C": {"rev-vdW-DF2": "none", "r²SCAN+rVV10": "none", "optB88-vdW": "none", "RPBE": "none", "agreement": "No functional has one.", "rev-vdW-DF2, if every adsorbate crowds every other": "none", "rev-vdW-DF2, if the steps whose tops weren't found have no barrier": "none", "rev-vdW-DF2, if a metal atom can join or leave the film with one halogen, as at a kink": "none"}}